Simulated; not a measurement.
{"defect": "a vacancy of Ga", "passivant": "H", "place": "5.4 Å into the In₀.₅Ga₀.₅As from interface 1, the upper As-terminated (001) face of In₀.₅Ga₀.₅As under Al₂O₃", "stack": "Al₂O₃ on As-terminated In₀.₅Ga₀.₅As(001)", "series": ["H at one Ga vacancy (at Ga76, a vacancy of Ga) in a stack of Al₂O₃ on As-terminated In₀.₅Ga₀.₅As(001), by the number of passivating atoms"], "model": "The clean cell has 247 atoms and is 11.8 × 11.7 Å in the plane. It repeats 20 Å of In₀.₅Ga₀.₅As and 12 Å of amorphous Al₂O₃, with no vacuum. The cell is a periodic stack of 20 Å of In₀.₅Ga₀.₅As(001), at its own r²SCAN lattice in the plane, and 12 Å of amorphous Al₂O₃, of about 3.2 g/cm³. The alloy is ordered, with In and Ga in alternate planes that are normal to the interface. The channel's two faces have 13 As–Al and 4 As–H bonds, and 4 As–As between their own atoms. The film has just enough oxygen to close every shell. The learned potentials NEP89 and PET-MAD melted the film and cooled it over about 110 ps, with restraints that kept the faces' chosen bonds, the layers and a small dipole, and kept it from crystallising. It was chosen from several such quenches for a clean gap and a weak field in the channel, in r²SCAN. r²SCAN made and undid 12 defects in it, to let it settle, and relaxed its atoms and its period. A real interface has many local structures, and this is only one model. Its faces' As was allowed to bond to the film's metal but not to O, which sets a large dipole. Seven As atoms there are threefold. In HSE06 the film's bands, and probably its defects' levels with them, lie 1.7 eV lower against the channel than on a cation-terminated (001) face, and the barrier for electrons is 1.1 eV in place of 2.8. Measured barriers are nearer the latter.", "method": "Plane-wave PAW DFT in our DFT code, with waves that fade out about a cutoff of 510 eV and end at 561, the one k-point (¼, ¼, ¼) and 0.01 eV of Gaussian smearing. The meta-GGA r²SCAN and the screened hybrid HSE06 each relaxed all the atoms, at a fixed lattice. The learned potential PET-MAD, which knows no charge, relaxed 70 starts of the bare defect and 44 with the passivant, and proposed their forms. Rough neutral single points, and then the relaxed states' orbitals, suggested which charges could be stable with the Fermi level between about -0.3 and 1.1 eV on HSE06's scale below. No charge past ±4 was tried, nor past ±2 in a cell that differs from the clean one only by an O atom or an added H. r²SCAN relaxed the likeliest forms, and any that were built by rule, with the charge +3, +2, +1, 0, −1, −2 or −3 when bare and +4, +3, +2, +1, 0, −1 or −2 with the passivant. In each charge that the bare defect or the passivated one held, it also relaxed any new form among the lowest two that another learned potential found from those forms and 32 or more distortions. For the bare and the passivated defect that search had two rounds, whose starts and forms are counted together, repeats included. The second had more and other distortions, and handed up to twice as many forms to r²SCAN. Since the first binding energies suggested that the two cells had settled differently, each was then also started from the other's stable states, with the passivant taken out or put in as ions. HSE06 relaxed the lowest of them, and further starts. Each charge's lowest state was then solved again with a free spin and a search for lower electronic states. A charge counts only if it stays at the defect, and its periodic images are removed by this study's own solution of Komsa and Pasquarello's model for layered dielectrics. The single points are only of the charges that HSE06 holds. So small a cell can't show a shallow level. A layer's band edges are calculated apart, in the same functional on a k-mesh, and lined up by the potential at its inner atoms. They are the bulk material's, and lack a thin layer's confinement, though a monolayer's are those of the lone sheet. A crystal's have r²SCAN's shift from spin–orbit coupling, which nothing else has, and a glass's lie in the tails of its bands. No energy has vibrations or temperature.", "known_errors": "Against 10 measured activation energies of H₂'s reaction with dangling bonds and of the H's loss, with zero-point terms, HSE06 was 0.35 eV off on average (16% of their size). That missed our marks, but beat predicting no change between like cases. The others' mean misses were: HISS 0.36 eV (17%), r²SCAN 0.39 eV (18%). At the Si and Ge of a channel, its barriers counted from H₂ in the gas were on average 0.33 eV too low (21%), and its energies to free an H atom 0.48 eV too high (18%). Some of the measured barriers count from H₂ dissolved in the oxide, which could move that first error by 0.1 eV (6%) either way. Those are all in Si, SiGe, SiC or SiO₂, and no other material's, passivant's or step's energy was checked. r²SCAN's anharmonic X–H stretches were on average 2.6% from 12 measured ones, some of them on free surfaces. That failed our check, as it did no better between like cases than predicting no change. Against 10 measured levels of dangling bonds at Si and SiC under SiO₂, HSE06 was 0.58 eV off on average (28% of the gap). That failed our check, as it did no better between like cases than predicting no change. On Si its +1/0 levels were on average 0.31 eV too low (28%), and its 0/−1 levels 0.13 eV too high (12%). On SiC those of a C adatom over a second-layer C, which may not be the measured centre, were 2.01 eV too high (62%). Against 46 measured levels of main-group defects in bulk crystals, placed in the middle of such stacks' channels, HSE06 gave a value for 43, and was 0.13 eV off on average (7% of the gap). That missed our marks, but beat predicting no change between like cases. Against 24 measured levels of transition metals placed likewise, HSE06 was 0.18 eV off on average (13% of the gap). That passed our check. Against 9 measured levels in insulators, which are less surely assigned, HSE06 gave a value for 7, and was 0.54 eV off on average (8% of the insulator's calculated gap), mostly too low. That missed our marks, but beat predicting no change between like cases. Against 36 measured valence offsets at insulators, HSE06 was 0.73 eV off on average (36% of their size), mostly too low. That missed our marks, but beat predicting no change between like cases. HSE06's isotropic hyperfine couplings were a median of 22% from 9 measured ones. That missed our marks, but beat predicting no change between like cases. This stack's HSE06 barrier for holes from In₀.₅Ga₀.₅As into amorphous Al₂O₃, as a mean over its interfaces, is 1.17 eV (44%) over one laboratory's measurement. This stack's HSE06 barrier for electrons from the valence edge of In₀.₅Ga₀.₅As into amorphous Al₂O₃, as a mean over its interfaces, is 1.76 eV (52%) under the median of 2 laboratories' measurements. A 4×4 k-mesh moved r²SCAN's formation energies of seven defects by up to 0.03 eV (about 1%) in a stack on Si that is 12 Å wide, and a Si vacancy's by 0.18 eV (about 5%) in one of 11 Å. The search for forms had one round unless the method says two, and it can miss a lower one, above all in a glass. After one round, a harder search put some charge over 0.1 eV lower in r²SCAN in 18 of 70 random defects, by 0.55 eV on average (19% of those formation energies) and up to 1.3. After two, a third round did so in 8 of 50 others, by 0.47 eV on average (23% of those formation energies) and up to 1.0. A state with fewer than two unpaired electrons had our DFT code's light search for lower electronic states, and its standard one lowered none of 180 such states. In 139 defects, VASP's r²SCAN levels on the same structures differed by 0.02 eV on average (0.8% of the first layer's HSE06 gap). In 73 cases drawn at random, a wider search from another seed found a passivated form over 0.1 eV lower in r²SCAN for 21, by up to 3.44 eV (74% of its binding energy). In 69 cases, VASP's r²SCAN binding energy on the same structures differed by 0.03 eV on average (0.5%).", "notes": ["The lone interstitial: In HSE06's charge +1 it brings the new bond As51–H248.", "Bare: In HSE06's charge +3, +2, +1 and 0 a neighbouring As has moved into the vacant site and left its own, which makes another defect. So a level between such a charge and another joins two different defects.", "Bare: At a level outside the gap of In₀.₅Ga₀.₅As, one of the two charges would in time give its carrier to those bands. It stays at the defect here, since this thin cell's gap is wider or its own atoms hold it.", "With the passivant: In HSE06 these atoms have left their sites in the clean stack, by up to 1.8 Å: in charge +2, +1 and 0, As84. The energies and levels of such a charge include that rearrangement.", "Bare: In a separate study of the same states, a cell of twice the area moved HSE06's level −1/−2 by -0.13 eV (25% of the gap). So the levels aren't converged to better than that."], "conventions": "Edges, levels and orbitals count from each functional's own valence edge of In₀.₅Ga₀.₅As, where that layer comes nearest to the bare defect, though a lone interstitial inside that layer counts from the edge at its own place. A built-in field makes that edge vary with depth, which moves any energy that changes the charge. A binding energy is what it takes to remove the passivant, and a reaction energy is negative where passivation gives energy off. An energy at an edge or at mid-gap has the Fermi level there in In₀.₅Ga₀.₅As, and each defect in its lowest held charge. Atoms keep their numbers in the clean stack, added ones follow those, and z runs across the layers. Each near atom is at its periodic image nearest the defect, so a bond may cross the cell's edge. An IAO charge is an atom's charge in our DFT code's intrinsic atomic orbitals.", "band_edges_eV": {"HSE06": {"In₀.₅Ga₀.₅As": {"valence": 0.0, "conduction": 0.52}, "amorphous Al₂O₃": {"valence": -4.06, "conduction": 1.37}}, "HISS": {"In₀.₅Ga₀.₅As": {"valence": 0.0, "conduction": 0.84}, "amorphous Al₂O₃": {"valence": -4.66, "conduction": 1.85}}, "TASK": {"In₀.₅Ga₀.₅As": {"valence": 0.0, "conduction": 0.83}, "amorphous Al₂O₃": {"valence": -3.77, "conduction": 2.35}}, "r²SCAN": {"In₀.₅Ga₀.₅As": {"valence": 0.0, "conduction": 0.19}, "amorphous Al₂O₃": {"valence": -3.41, "conduction": 0.96}}, "G₀W₀ from HSE06, in the bulk crystal, on HSE06's scale, with no like correction to the defect's levels": {"known_error": "G₀W₀'s edges aren't shown to be better than the hybrids'. It has no vertex terms or vibrations, its gap of Si is 1.41 eV, or 26% over the 1.12 measured at room temperature, and a start from r²SCAN made seven crystals' gaps 6 to 15% narrower.", "In₀.₅Ga₀.₅As": {"valence": -0.53, "conduction": 0.14}}}, "binding_energy_eV": {"against a free H atom": {"with both in charge +2": {"HSE06": 2.42, "HISS": 2.55, "r²SCAN": 2.44}, "with both in charge +1": {"HSE06": 1.91, "HISS": 2.0, "r²SCAN": 2.01}, "with both in charge 0": {"HSE06": 2.63, "HISS": 2.79, "r²SCAN": 2.62}, "with both in charge −1": {"HSE06": 2.69, "HISS": 2.92, "r²SCAN": 2.84}, "with both in charge −2": {"HSE06": 3.05, "HISS": 3.16, "r²SCAN": 3.02}, "at the valence edge": {"HSE06": 2.1, "HISS": 2.25, "r²SCAN": 2.08}, "at mid-gap": {"HSE06": 2.05, "HISS": 2.17, "r²SCAN": 2.29}, "at the conduction edge": {"HSE06": 2.8, "HISS": 3.06, "r²SCAN": 2.57}}, "against interstitial H, as found at one place 9.1 Å into the In₀.₅Ga₀.₅As": {"at the valence edge, where HSE06 gives that the charge +1": {"HSE06": 0.45, "r²SCAN": 0.55}, "at mid-gap, where HSE06 gives that the charge +1": {"HSE06": 0.65, "r²SCAN": 0.85}, "at the conduction edge, where HSE06 gives that the charge +1": {"HSE06": 1.67, "r²SCAN": 1.23}}}, "reaction_energy_at_mid-gap_eV": {"exchanging atoms with H₂ molecules": {"HSE06": 0.22, "HISS": 0.09, "r²SCAN": 0.05}}, "effect on the gap of In₀.₅Ga₀.₅As": {"bare, it has the charge +1 across the gap, as a fixed charge or an ionised donor; with the passivant, it has a deep level in the gap": ["HSE06", "r²SCAN"], "bare, it has a deep level in the gap; with the passivant, it has a deep level in the gap": ["HISS", "TASK"]}, "lowest_held_charges_as_the_Fermi_level_rises_through_that_gap": {"bare": {"HSE06": ["+1"], "HISS": ["+3", "+1", "−3"], "TASK": ["+1", "−2", "−3"], "r²SCAN": ["+1"]}, "passivated": {"HSE06": ["+2", "0", "−2"], "HISS": ["+2", "0", "−1", "−2"], "TASK": ["+1", "−1", "−2"], "r²SCAN": ["−1", "−2"]}}, "charge_transition_levels_eV": {"bare": {"+3/+2, which are never the lowest together in HSE06": {"HSE06": 0.12, "HISS": 0.3, "TASK": -0.06, "r²SCAN": -0.12}, "+3/+1": {"HSE06": -0.1, "HISS": 0.06, "r²SCAN": -0.31}, "+2/+1, which are never the lowest together in HSE06": {"HSE06": -0.31, "TASK": -0.51, "r²SCAN": -0.5}, "+1/0, which are never the lowest together in HSE06": {"HSE06": 0.84, "HISS": 1.05, "TASK": 0.8, "r²SCAN": 0.57}, "+1/−3": {"HSE06": 0.58, "HISS": 0.76, "TASK": 0.44, "r²SCAN": 0.34}, "−2/−3, which are never the lowest together in HSE06": {"HSE06": 0.52, "HISS": 0.74, "TASK": 0.45, "r²SCAN": 0.35}}, "passivated": {"+2/+1, which are never the lowest together in HSE06": {"HSE06": 0.19, "HISS": 0.37, "TASK": -0.02, "r²SCAN": -0.08}, "+2/0": {"HSE06": 0.16, "HISS": 0.31, "TASK": -0.01, "r²SCAN": -0.06}, "+1/0, which are never the lowest together in HSE06": {"HSE06": 0.13, "HISS": 0.26, "TASK": 0.0, "r²SCAN": -0.04}, "0/−1, which are never the lowest together in HSE06": {"HSE06": 0.3, "HISS": 0.41, "TASK": 0.0, "r²SCAN": -0.03}, "0/−2": {"HSE06": 0.27, "HISS": 0.44, "TASK": 0.09, "r²SCAN": 0.03}, "−1/−2, which are never the lowest together in HSE06": {"HSE06": 0.24, "HISS": 0.47, "TASK": 0.18, "r²SCAN": 0.08}}}, "agreement_of_the_functionals": {"spread_of_the_binding_energy_at_mid-gap": "0.24 eV, or 12% of HSE06's binding energy", "all_give_the_reaction_with_the_elements_one_sign": true}, "bare_at_mid-gap_in_HSE06": [{"charge": "+1", "net_spin_moment_mu_B": 0, "atoms": [{"atom": "As84", "bonds_angstrom": {"As66": 2.491, "As67": 2.52, "As81": 2.548}, "bond_angles_degrees": [102.9, 107.7, 107.8], "iao_charge": 0.14, "iao_charge_in_the_clean_stack": -0.17}, {"atom": "As67", "bonds_angstrom": {"As84": 2.52, "Ga60": 2.547, "In59": 2.639, "In75": 2.66}, "bond_angles_degrees": [105.8, 108.0, 108.3, 108.7, 110.7, 115.0], "iao_charge": -0.1, "iao_charge_in_the_clean_stack": -0.17}, {"atom": "As66", "bonds_angstrom": {"As84": 2.491, "Ga58": 2.523, "In77": 2.676, "In63": 2.677}, "bond_angles_degrees": [101.3, 105.7, 107.4, 109.4, 113.8, 117.7], "iao_charge": -0.1, "iao_charge_in_the_clean_stack": -0.17}, {"atom": "As81", "bonds_angstrom": {"As84": 2.548, "Ga90": 2.6, "In73": 2.625, "In91": 2.735}, "bond_angles_degrees": [105.9, 106.1, 106.2, 109.1, 110.2, 119.3], "iao_charge": -0.11, "iao_charge_in_the_clean_stack": -0.18}, {"atom": "In79", "bonds_angstrom": {"As71": 2.679, "As68": 2.72, "As87": 2.727, "In95": 3.008}, "bond_angles_degrees": [98.3, 98.9, 100.7, 103.6, 107.9, 140.4], "iao_charge": 0.14, "iao_charge_in_the_clean_stack": 0.25}, {"atom": "Ga92", "bonds_angstrom": {"As83": 2.481, "As100": 2.502, "As97": 2.557, "As99": 2.636}, "bond_angles_degrees": [87.1, 89.4, 100.7, 110.8, 120.5, 143.5], "iao_charge": 0.11, "iao_charge_in_the_clean_stack": 0.08}, {"atom": "In95", "bonds_angstrom": {"As103": 2.691, "As85": 2.74, "As98": 2.802, "In79": 3.008}, "bond_angles_degrees": [83.6, 83.9, 97.6, 107.5, 110.0, 165.3], "iao_charge": 0.14, "iao_charge_in_the_clean_stack": 0.25}, {"atom": "Al184", "bonds_angstrom": {"O215": 1.714, "O187": 1.743, "O172": 1.769, "O221": 1.802}, "bond_angles_degrees": [90.8, 91.9, 96.9, 113.2, 127.3, 129.9], "iao_charge": 1.38, "iao_charge_in_the_clean_stack": 1.35}], "distances_across_the_defect_angstrom": {"As84–As66": 2.49, "As84–As67": 2.52, "As84–As81": 2.55, "As67–As66": 3.92, "As66–As81": 4.07, "As67–As81": 4.1}, "new_bonds_angstrom": {"As66–As84": 2.49, "As67–As84": 2.52, "In79–In95": 3.01, "As81–As84": 2.55, "Ga92–As97": 2.56}, "broken_bonds_angstrom": {"In79–As84": 3.89, "As84–Ga92": 5.44, "As84–In95": 3.42, "Al184–O214": 2.87}, "largest_move_of_a_host_atom_angstrom": {"within 5 Å": 2.3, "beyond": 1.31}, "localised_orbitals": [{"eV": 1.05, "spin": "both", "filling": 0.0, "share_on_the_near_atoms": 0.47, "largest_shares": {"As84": 0.11, "As67": 0.07, "As81": 0.04, "As66": 0.04}}], "included_correction_for_periodic_images_eV": 0.03}], "passivated_in_HSE06": [{"charge": "+2", "net_spin_moment_mu_B": 0, "atoms": [{"atom": "H248", "bonds_angstrom": {"As81": 1.529}, "iao_charge": 0.02}, {"atom": "As84", "bonds_angstrom": {"As67": 2.489, "As66": 2.492, "In79": 2.928}, "bond_angles_degrees": [101.1, 101.3, 104.2], "iao_charge": -0.06, "iao_charge_in_the_clean_stack": -0.17}, {"atom": "As67", "bonds_angstrom": {"Ga60": 2.485, "As84": 2.489, "In75": 2.653, "In59": 2.683}, "bond_angles_degrees": [99.2, 105.0, 108.3, 109.6, 112.2, 122.7], "iao_charge": -0.08, "iao_charge_in_the_clean_stack": -0.17}, {"atom": "As66", "bonds_angstrom": {"As84": 2.492, "Ga58": 2.573, "In63": 2.619, "In77": 2.654}, "bond_angles_degrees": [100.7, 107.1, 107.7, 107.8, 107.9, 124.7], "iao_charge": -0.09, "iao_charge_in_the_clean_stack": -0.17}, {"atom": "As81", "bonds_angstrom": {"H248": 1.529, "Ga90": 2.51, "In73": 2.644, "In91": 2.683}, "bond_angles_degrees": [97.0, 99.0, 102.5, 107.4, 110.1, 134.5], "iao_charge": -0.1, "iao_charge_in_the_clean_stack": -0.18}, {"atom": "Ga92", "bonds_angstrom": {"As83": 2.453, "As100": 2.461, "As97": 2.533, "As99": 2.613}, "bond_angles_degrees": [90.0, 92.0, 98.4, 106.8, 120.7, 141.5], "iao_charge": 0.1, "iao_charge_in_the_clean_stack": 0.08}, {"atom": "In95", "bonds_angstrom": {"As98": 2.607, "As103": 2.625, "As85": 2.659}, "bond_angles_degrees": [100.6, 110.2, 142.4], "iao_charge": 0.39, "iao_charge_in_the_clean_stack": 0.25}, {"atom": "Al184", "bonds_angstrom": {"O215": 1.722, "O187": 1.747, "O172": 1.778, "O221": 1.814}, "bond_angles_degrees": [90.0, 91.5, 96.3, 111.3, 127.2, 132.2], "iao_charge": 1.38, "iao_charge_in_the_clean_stack": 1.35}], "distances_across_the_defect_angstrom": {"As84–As67": 2.49, "As84–As66": 2.49, "As67–As66": 3.85, "As84–As81": 3.96, "As66–As81": 4.81, "As67–As81": 4.92}, "new_bonds_angstrom": {"As66–As84": 2.49, "As67–As84": 2.49, "As81–H248": 1.53, "Ga92–As97": 2.53}, "broken_bonds_angstrom": {"As84–Ga92": 5.05, "As84–In95": 4.06, "Al184–O214": 2.68}, "largest_move_of_a_host_atom_angstrom": {"within 5 Å": 1.79, "beyond": 1.23}, "localised_orbitals": [{"eV": 0.69, "spin": "both", "filling": 0.0, "share_on_the_near_atoms": 0.55, "largest_shares": {"In95": 0.13, "As84": 0.1, "In79": 0.09, "As67": 0.06}}], "included_correction_for_periodic_images_eV": 0.14}, {"charge": "+1", "net_spin_moment_mu_B": 1, "atoms": [{"atom": "H248", "bonds_angstrom": {"As81": 1.523}, "iao_charge": 0.01}, {"atom": "As84", "bonds_angstrom": {"As66": 2.53, "In79": 2.811, "In95": 2.88}, "bond_angles_degrees": [87.5, 104.8, 107.6], "iao_charge": -0.07, "iao_charge_in_the_clean_stack": -0.17}, {"atom": "As67", "bonds_angstrom": {"Ga60": 2.479, "In75": 2.613, "In59": 2.641}, "bond_angles_degrees": [99.7, 105.6, 110.2], "iao_charge": -0.15, "iao_charge_in_the_clean_stack": -0.17}, {"atom": "As66", "bonds_angstrom": {"As84": 2.53, "In63": 2.62, "Ga58": 2.631, "In77": 2.632}, "bond_angles_degrees": [99.5, 104.5, 104.9, 107.8, 109.1, 129.7], "iao_charge": -0.1, "iao_charge_in_the_clean_stack": -0.17}, {"atom": "As81", "bonds_angstrom": {"H248": 1.523, "Ga90": 2.534, "In73": 2.636, "In91": 2.68}, "bond_angles_degrees": [96.7, 98.9, 102.6, 108.8, 109.9, 133.5], "iao_charge": -0.1, "iao_charge_in_the_clean_stack": -0.18}, {"atom": "Ga92", "bonds_angstrom": {"As83": 2.464, "As100": 2.471, "As97": 2.523, "As99": 2.624}, "bond_angles_degrees": [89.8, 90.8, 100.0, 107.4, 121.3, 140.7], "iao_charge": 0.1, "iao_charge_in_the_clean_stack": 0.08}, {"atom": "Al184", "bonds_angstrom": {"O215": 1.72, "O187": 1.747, "O172": 1.777, "O221": 1.82}, "bond_angles_degrees": [89.6, 91.0, 96.2, 110.4, 128.4, 131.6], "iao_charge": 1.38, "iao_charge_in_the_clean_stack": 1.35}, {"atom": "O214", "bonds_angstrom": {"Al179": 1.799, "Al135": 1.851, "Al113": 1.877}, "bond_angles_degrees": [103.4, 114.4, 128.2], "iao_charge": -0.89, "iao_charge_in_the_clean_stack": -0.86}], "distances_across_the_defect_angstrom": {"As84–As66": 2.53, "As84–As67": 2.86, "As67–As66": 3.91, "As84–As81": 4.02, "As66–As81": 4.74, "As67–As81": 4.79}, "new_bonds_angstrom": {"As66–As84": 2.53, "As81–H248": 1.52, "Ga92–As97": 2.52}, "broken_bonds_angstrom": {"As84–Ga92": 4.94, "Al184–O214": 2.68}, "largest_move_of_a_host_atom_angstrom": {"within 5 Å": 1.44, "beyond": 1.26}, "hirshfeld_spins": {"As67": 0.26, "As84": 0.13, "In95": 0.12, "In59": 0.04}, "hyperfine_couplings_MHz": [{"atom": "As84", "isotope": "As-75", "isotropic": 1038.1, "principal_values": [1008.3, 1019.9, 1086.1]}, {"atom": "In95", "isotope": "In-115", "isotropic": 925.8, "principal_values": [877.6, 878.6, 1021.1]}, {"atom": "As67", "isotope": "As-75", "isotropic": 553.0, "principal_values": [464.4, 468.1, 726.5]}, {"atom": "In59", "isotope": "In-115", "isotropic": 105.2, "principal_values": [87.2, 91.2, 137.3]}], "localised_orbitals": [{"eV": -0.26, "spin": "up", "filling": 1.0, "share_on_the_near_atoms": 0.56, "largest_shares": {"As67": 0.18, "As84": 0.12, "In95": 0.09, "As56": 0.04}}, {"eV": 0.35, "spin": "down", "filling": 0.0, "share_on_the_near_atoms": 0.63, "largest_shares": {"As67": 0.2, "In95": 0.12, "As84": 0.11, "In59": 0.04}}], "included_correction_for_periodic_images_eV": 0.03}, {"charge": "0", "net_spin_moment_mu_B": 0, "atoms": [{"atom": "H248", "bonds_angstrom": {"As81": 1.528}, "iao_charge": 0.02}, {"atom": "As84", "bonds_angstrom": {"As66": 2.571, "In95": 2.696, "In79": 2.756}, "bond_angles_degrees": [91.0, 105.2, 105.9], "iao_charge": -0.12, "iao_charge_in_the_clean_stack": -0.17}, {"atom": "As67", "bonds_angstrom": {"Ga60": 2.439, "In59": 2.569, "In75": 2.572}, "bond_angles_degrees": [98.7, 104.5, 105.5], "iao_charge": -0.27, "iao_charge_in_the_clean_stack": -0.17}, {"atom": "As66", "bonds_angstrom": {"As84": 2.571, "In77": 2.622, "In63": 2.624, "Ga58": 2.675}, "bond_angles_degrees": [102.0, 102.1, 102.7, 107.1, 108.7, 132.7], "iao_charge": -0.1, "iao_charge_in_the_clean_stack": -0.17}, {"atom": "As81", "bonds_angstrom": {"H248": 1.528, "Ga90": 2.548, "In73": 2.644, "In91": 2.677}, "bond_angles_degrees": [97.7, 98.0, 103.0, 108.8, 109.7, 133.5], "iao_charge": -0.1, "iao_charge_in_the_clean_stack": -0.18}, {"atom": "Ga92", "bonds_angstrom": {"As83": 2.468, "As100": 2.482, "As97": 2.533, "As99": 2.627}, "bond_angles_degrees": [90.4, 90.7, 99.9, 107.2, 121.0, 141.0], "iao_charge": 0.1, "iao_charge_in_the_clean_stack": 0.08}, {"atom": "Al184", "bonds_angstrom": {"O215": 1.726, "O187": 1.749, "O172": 1.78, "O221": 1.848}, "bond_angles_degrees": [88.6, 89.5, 95.8, 107.5, 129.4, 132.9], "iao_charge": 1.37, "iao_charge_in_the_clean_stack": 1.35}, {"atom": "O214", "bonds_angstrom": {"Al179": 1.812, "Al135": 1.871, "Al113": 1.887}, "bond_angles_degrees": [100.4, 114.1, 126.1], "iao_charge": -0.88, "iao_charge_in_the_clean_stack": -0.86}], "distances_across_the_defect_angstrom": {"As84–As66": 2.57, "As84–As67": 3.15, "As67–As66": 3.86, "As84–As81": 3.93, "As66–As81": 4.63, "As67–As81": 4.73}, "new_bonds_angstrom": {"As66–As84": 2.57, "As81–H248": 1.53, "Ga92–As97": 2.53}, "broken_bonds_angstrom": {"As84–Ga92": 4.77, "Al184–O214": 2.54}, "largest_move_of_a_host_atom_angstrom": {"within 5 Å": 1.21, "beyond": 1.24}, "localised_orbitals": [{"eV": -0.09, "spin": "both", "filling": 1.0, "share_on_the_near_atoms": 0.6, "largest_shares": {"As67": 0.23, "As84": 0.12, "In95": 0.07, "As56": 0.05}}], "included_correction_for_periodic_images_eV": -0.01, "near_atoms_angstrom": {"H248": [-0.26, -0.41, 0.65], "As84": [1.47, 1.09, -0.14], "As81": [-1.26, -1.3, 1.39], "As66": [1.97, -0.73, -1.88], "As67": [-0.87, 1.87, -2.1], "In95": [2.89, 0.43, 2.06], "In73": [-2.61, -2.45, -0.57], "In91": [-2.77, 0.63, 2.46], "Ga90": [0.42, -2.95, 2.36], "Ga58": [0.4, -2.21, -3.46], "In75": [-2.51, 3.32, -0.75], "In77": [3.51, -2.39, -0.54], "As65": [-0.95, -3.79, -2.11], "As82": [1.79, -4.02, 0.64], "In59": [-2.56, 0.64, -3.59], "As98": [2.14, -1.74, 3.58], "In79": [3.22, 3.14, -0.71], "As99": [-1.81, 2.91, 3.52], "Ga60": [0.27, 3.41, -3.61], "In63": [3.44, 0.57, -3.62], "As83": [-1.02, 4.98, 0.66], "Ga92": [0.1, 4.58, 2.82], "Al135": [0.61, -1.32, 5.28], "As97": [-0.58, -4.87, 3.64], "As100": [2.37, 4.42, 3.82], "O214": [0.34, -2.84, 6.34], "Al113": [-0.83, -4.27, 5.96], "Al179": [2.05, -3.34, 6.62], "O215": [-0.42, -0.5, 8.38], "O172": [1.95, -2.61, 8.34], "Al184": [0.32, -2.02, 8.75], "O187": [-1.16, -2.82, 9.21], "O221": [0.83, -1.97, 10.52]}}, {"charge": "−1", "net_spin_moment_mu_B": 1, "atoms": [{"atom": "H248", "bonds_angstrom": {"As81": 1.521}, "iao_charge": 0.03}, {"atom": "As84", "bonds_angstrom": {"Ga92": 2.462, "In95": 2.638, "In79": 2.667}, "bond_angles_degrees": [94.4, 95.5, 99.4], "iao_charge": -0.26, "iao_charge_in_the_clean_stack": -0.17}, {"atom": "As67", "bonds_angstrom": {"Ga60": 2.463, "In59": 2.608, "In75": 2.629}, "bond_angles_degrees": [106.1, 110.5, 113.0], "iao_charge": -0.1, "iao_charge_in_the_clean_stack": -0.17}, {"atom": "As66", "bonds_angstrom": {"Ga58": 2.442, "In63": 2.595, "In77": 2.628}, "bond_angles_degrees": [97.9, 102.8, 105.4], "iao_charge": -0.26, "iao_charge_in_the_clean_stack": -0.17}, {"atom": "As81", "bonds_angstrom": {"H248": 1.521, "Ga90": 2.534, "In73": 2.641, "In91": 2.662}, "bond_angles_degrees": [99.2, 101.2, 105.7, 108.5, 109.3, 129.7], "iao_charge": -0.1, "iao_charge_in_the_clean_stack": -0.18}], "distances_across_the_defect_angstrom": {"As84–As67": 3.63, "As84–As66": 3.74, "As67–As66": 3.85, "As84–As81": 4.03, "As66–As81": 4.37, "As67–As81": 4.78}, "new_bonds_angstrom": {"As81–H248": 1.52}, "largest_move_of_a_host_atom_angstrom": {"within 5 Å": 0.44, "beyond": 0.17}, "hirshfeld_spins": {"As67": 0.5}, "hyperfine_couplings_MHz": [{"atom": "As67", "isotope": "As-75", "isotropic": 314.8, "principal_values": [140.5, 142.5, 661.4]}, {"atom": "As66", "isotope": "As-75", "isotropic": 131.4, "principal_values": [106.8, 108.4, 178.9]}, {"atom": "As84", "isotope": "As-75", "isotropic": 127.8, "principal_values": [116.4, 118.1, 148.8]}, {"atom": "As51", "isotope": "As-75", "isotropic": 23.4, "principal_values": [10.2, 10.8, 49.3]}], "localised_orbitals": [{"eV": -0.22, "spin": "down", "filling": 1.0, "share_on_the_near_atoms": 0.4, "largest_shares": {"As66": 0.12, "As84": 0.09, "As67": 0.05, "As50": 0.03}}, {"eV": -0.19, "spin": "up", "filling": 1.0, "share_on_the_near_atoms": 0.35, "largest_shares": {"As66": 0.12, "As67": 0.1, "As72": 0.04, "As69": 0.04}}, {"eV": 0.63, "spin": "down", "filling": 0.0, "share_on_the_near_atoms": 0.69, "largest_shares": {"As67": 0.41}}], "included_correction_for_periodic_images_eV": 0.03}, {"charge": "−2", "net_spin_moment_mu_B": 0, "atoms": [{"atom": "H248", "bonds_angstrom": {"As67": 1.509}, "iao_charge": 0.04}, {"atom": "As84", "bonds_angstrom": {"Ga92": 2.468, "In95": 2.624, "In79": 2.682}, "bond_angles_degrees": [93.4, 95.5, 100.8], "iao_charge": -0.24, "iao_charge_in_the_clean_stack": -0.17}, {"atom": "As67", "bonds_angstrom": {"H248": 1.509, "Ga60": 2.467, "In59": 2.609, "In75": 2.632}, "bond_angles_degrees": [102.5, 103.9, 104.0, 110.5, 116.6, 117.2], "iao_charge": -0.08, "iao_charge_in_the_clean_stack": -0.17}, {"atom": "As66", "bonds_angstrom": {"Ga58": 2.439, "In63": 2.589, "In77": 2.611}, "bond_angles_degrees": [98.5, 103.1, 105.0], "iao_charge": -0.27, "iao_charge_in_the_clean_stack": -0.17}, {"atom": "As81", "bonds_angstrom": {"Ga90": 2.488, "In91": 2.616, "In73": 2.616}, "bond_angles_degrees": [98.8, 98.9, 116.7], "iao_charge": -0.26, "iao_charge_in_the_clean_stack": -0.18}], "distances_across_the_defect_angstrom": {"As84–As81": 3.46, "As84–As66": 3.74, "As66–As81": 3.92, "As84–As67": 3.96, "As67–As66": 4.11, "As67–As81": 4.6}, "new_bonds_angstrom": {"As67–H248": 1.51}, "largest_move_of_a_host_atom_angstrom": {"within 5 Å": 0.31, "beyond": 0.13}, "localised_orbitals": [{"eV": -0.09, "spin": "both", "filling": 1.0, "share_on_the_near_atoms": 0.44, "largest_shares": {"As66": 0.11, "As84": 0.08, "As81": 0.04, "As69": 0.03}}, {"eV": -0.01, "spin": "both", "filling": 1.0, "share_on_the_near_atoms": 0.46, "largest_shares": {"As81": 0.18, "As97": 0.12, "As66": 0.06, "As84": 0.05}}], "included_correction_for_periodic_images_eV": 0.11}], "hydrogen's_vibrations_in_r²SCAN": {"charge": "0", "stretches_with_only_that_bond's_atoms_moving_per_cm": [{"bond": "As81–H248", "length_angstrom": 1.53, "with_H": {"harmonic": 1970, "anharmonic_fundamental": 1806}, "with_D": {"harmonic": 1403, "anharmonic_fundamental": 1322}}], "harmonic_modes_of_its_H_with_all_other_atoms_held_per_cm": [548, 606, 1955], "their_zero_point_energy_eV": {"H": 0.193, "D": 0.136}}, "higher_forms_with_the_passivant": {"charge +2": {"HSE06": [{"eV_higher": 0.17, "net_spin_moment_mu_B": 0, "new_bonds_angstrom": {"As66–As84": 2.46, "As67–As84": 2.45, "As84–H248": 1.55, "Ga92–As97": 2.54}, "broken_bonds_angstrom": {"In79–As84": 3.57, "As84–Ga92": 5.28, "As84–In95": 4.48, "Al184–O214": 2.62}}], "r²SCAN": [{"eV_higher": 0.19, "net_spin_moment_mu_B": 0, "new_bonds_angstrom": {"As66–As84": 2.47, "As67–As84": 2.46, "As84–H248": 1.57, "Ga92–As97": 2.54}, "broken_bonds_angstrom": {"In79–As84": 3.53, "As84–Ga92": 5.26, "As84–In95": 4.43, "Al184–O214": 2.62}}, {"eV_higher": 0.36, "net_spin_moment_mu_B": 0, "new_bonds_angstrom": {"As66–As84": 2.5, "As67–As84": 2.5, "As84–H248": 1.53, "Ga92–As97": 2.53}, "broken_bonds_angstrom": {"In79–As84": 4.93, "As84–Ga92": 5.68, "As84–In95": 4.84, "Al184–O214": 2.62}}, {"eV_higher": 0.52, "net_spin_moment_mu_B": 0, "new_bonds_angstrom": {"As66–As67": 2.54, "As67–As84": 2.51, "As81–H248": 1.51}, "broken_bonds_angstrom": {"In59–As67": 3.73, "As67–In75": 4.03, "Al184–O214": 2.68}}]}, "charge +1": {"r²SCAN": [{"eV_higher": 0.45, "net_spin_moment_mu_B": 1, "new_bonds_angstrom": {"As66–As84": 2.55, "As84–H248": 1.51, "Ga92–As97": 2.53}, "broken_bonds_angstrom": {"As84–Ga92": 4.93, "Al184–O214": 2.53}}, {"eV_higher": 0.55, "net_spin_moment_mu_B": 1, "new_bonds_angstrom": {"As66–As84": 2.47, "As66–H248": 1.52, "Ga92–As97": 2.53}, "broken_bonds_angstrom": {"Ga58–As66": 3.96, "As84–Ga92": 4.5, "Al184–O214": 2.58}}]}, "charge 0": {"HSE06": [{"eV_higher": 0.33, "net_spin_moment_mu_B": 0, "new_bonds_angstrom": {"As67–As84": 2.73, "As81–H248": 1.52}}], "r²SCAN": [{"eV_higher": 0.17, "net_spin_moment_mu_B": 0, "new_bonds_angstrom": {"As81–H248": 1.52}}, {"eV_higher": 0.2, "net_spin_moment_mu_B": 0, "new_bonds_angstrom": {"As66–As84": 2.55, "As84–H248": 1.51, "Ga92–As97": 2.53}, "broken_bonds_angstrom": {"As84–Ga92": 4.94}}, {"eV_higher": 0.33, "net_spin_moment_mu_B": 0, "new_bonds_angstrom": {"As84–H248": 1.51}}, {"eV_higher": 0.43, "net_spin_moment_mu_B": 0, "new_bonds_angstrom": {"As67–H248": 1.51}}]}, "charge −1": {"r²SCAN": [{"eV_higher": 0.06, "net_spin_moment_mu_B": 1, "new_bonds_angstrom": {"As66–H248": 1.51}}, {"eV_higher": 0.14, "net_spin_moment_mu_B": 1, "new_bonds_angstrom": {"As84–H248": 1.51}}]}, "charge −2": {"r²SCAN": [{"eV_higher": 0.09, "net_spin_moment_mu_B": 0, "new_bonds_angstrom": {"As81–H248": 1.52}}, {"eV_higher": 0.2, "net_spin_moment_mu_B": 0, "new_bonds_angstrom": {"As84–H248": 1.52}}]}}, "charges_tried_and_not_held_with_the_passivant": {"HSE06": {"+3": "the charge or a change of bonds went elsewhere in the stack"}, "r²SCAN": {"+4": "the charge or a change of bonds went elsewhere in the stack", "+3": "the charge or a change of bonds went elsewhere in the stack"}}, "run_times": ["r²SCAN relaxation in our DFT code, 79 runs (246 to 248 atoms): 112 to 2,847 s each on 16 vCPUs (AMD EPYC, AMD EPYC 9755, Intel Xeon, Intel Xeon 6975P-C, Intel Xeon Platinum 8375C).", "search of the defect's forms with the learned potential PET-MAD, 6 runs (246 to 248 atoms): 163 to 536 s each on 16 vCPUs (AMD EPYC, Intel Xeon).", "r²SCAN single point with a search for lower states in our DFT code, 6 runs (246 to 248 atoms): 107 to 740 s each on 32 vCPUs (AMD EPYC, Intel Xeon).", "r²SCAN rough single points on the proposed forms in our DFT code, 18 runs (246 to 248 atoms): 128 to 430 s each on 16 vCPUs (AMD EPYC, Intel Xeon).", "r²SCAN relaxation in our DFT code, 72 runs (246 to 247 atoms): 13 to 51 s each on one H100.", "relaxations with a learned potential, and not DFT, 25 runs (246 to 248 atoms): 4 to 14 s each on one shared H100.", "r²SCAN single point with a search for lower states in our DFT code, 10 runs (246 to 247 atoms): 17 to 25 s each on one H100.", "HSE06 relaxation in our DFT code, 8 runs (246 to 248 atoms): 231 to 944 s each on 32 vCPUs (AMD EPYC, Intel Xeon).", "HSE06 single point with a search for lower states in our DFT code, 4 runs (247 to 248 atoms): 51 to 55 s each on one H200.", "HSE06 relaxation in our DFT code, 17 runs (246 to 247 atoms): 21 to 73 s each on one H100.", "HSE06 single point with a search for lower states in our DFT code, 12 runs (246 to 247 atoms): 53 to 72 s each on one H100.", "HISS single point with a search for lower states in our DFT code, 12 runs (246 to 247 atoms): 69 to 98 s each on one H100.", "HISS single point with a search for lower states in our DFT code (247 atoms): 81 s on one H200.", "TASK single point with a search for lower states in our DFT code, 12 runs (246 to 247 atoms): 17 to 29 s each on one H100.", "TASK single point with a search for lower states in our DFT code (247 atoms): 102 s on 32 vCPUs (AMD EPYC).", "r²SCAN displacements of hydrogen in our DFT code (247 atoms): 995 s on 16 vCPUs (AMD EPYC 9755)."]}